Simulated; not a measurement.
{"formula": "La3Al2I2", "space_group": "C2/m", "property": "electric field gradients and quadrupole couplings", "method": {"name": "r²SCAN+rVV10", "program": "dft", "known_error": "In our tests on 74 crystals, none a known magnet or with a U, 83 quadrupole couplings lay typically 10% from the measured ones, but small ones can be far off, and in four salts with nearly degenerate d orbitals Fe's Mössbauer splittings were mostly 1.6 to 3 times too large."}, "notes": ["The gradients are for atoms at rest. Vzz is the tensor's principal value of largest size. A coupling is the size of eQVzz/h, for the isotope's tabulated quadrupole moment Q (Stone, IAEA, INDC(NDS)-0833, 2021). A site's number counts its element's sites in the structure's order.", "Spin–orbit coupling is left out, which can move the gradients at and beside I. In our tests it moved some heavy elements' by next to nothing, and Bi's in Bi₂Se₃ by over half.", "The gradients are those of the magnetic state, whose order, uneven filling of the orbitals or slight distortion can give a site a gradient or an asymmetry that the structure's symmetry forbids. Where it makes a site's atoms differ, the largest is given. An NQR line leaves out the hyperfine field of that order, which would split it.", "The remaining notes are on the crystal's structure and ground state.", "r²SCAN+rVV10 can give a metal moments that are too large, or that the real one lacks, and can choose the wrong order."], "caution": "Some of these results are doubtful; see the notes after them.", "values": {"sites": {"La1": {"Vzz_1e21_V_per_m2": 1.98, "asymmetry": 0.06, "isotope": "139La", "quadrupole_coupling_size_MHz": 9.85, "highest_NQR_line_MHz": 2.11}, "La2": {"Vzz_1e21_V_per_m2": 2.81, "asymmetry": 0.03, "isotope": "139La", "quadrupole_coupling_size_MHz": 14.0, "highest_NQR_line_MHz": 2.99}, "La3": {"Vzz_1e21_V_per_m2": -7.05, "asymmetry": 0.51, "isotope": "139La", "quadrupole_coupling_size_MHz": 35.1, "highest_NQR_line_MHz": 7.32}, "Al1": {"Vzz_1e21_V_per_m2": -0.33, "asymmetry": 0.09, "isotope": "27Al", "quadrupole_coupling_size_MHz": 1.18, "highest_NQR_line_MHz": 0.354}, "Al2": {"Vzz_1e21_V_per_m2": -0.52, "asymmetry": 0.44, "isotope": "27Al", "quadrupole_coupling_size_MHz": 1.86, "highest_NQR_line_MHz": 0.537}, "I1": {"Vzz_1e21_V_per_m2": 10.9, "asymmetry": 0.36, "Vzz_axis": "at 90° to its shortest bond (to La)", "isotope": "127I", "quadrupole_coupling_size_MHz": 181, "highest_NQR_line_MHz": 53.0}, "I2": {"Vzz_1e21_V_per_m2": -8.45, "asymmetry": 0.86, "Vzz_axis": "at 20° to its shortest bond (to La)", "isotope": "127I", "quadrupole_coupling_size_MHz": 141, "highest_NQR_line_MHz": 38.1}}}, "structure": {"cell": {"a": 19.842, "b": 4.328, "c": 12.417, "beta": 121.52}, "sites": [["La", "4i", 0.0337, 0, 0.1916], ["La", "4i", 0.2544, 0, 0.6975], ["La", "4i", 0.3315, 0, 0.1085], ["Al", "4i", 0.1587, 0, 0.0857], ["Al", "4i", 0.4267, 0, 0.9659], ["I", "4i", 0.076, 0, 0.6678], ["I", "4i", 0.3588, 0, 0.5582]], "relaxed_in": "r²SCAN+rVV10", "starting_structure": "a measured one from the Crystallography Open Database"}, "ground_state": {"method": "r²SCAN+rVV10", "program": "dft", "energy_above_hull_meV_per_atom": 16, "magnetic_order": "ferromagnetic", "kind_of_order_is_decided_in_this_method": false}, "notes_on_the_results": {"notes": ["By Löwdin's projections, I1's p orbital along the axis of Vzz holds 1.70 electrons, and the two across it 1.75 each on average; I2's p orbital along the axis of Vzz holds 1.79 electrons, and the two across it 1.73 each on average. These counts move charge from anions to cations, so they compare only between sites with like neighbours, and to about 0.03 electron. In our tests an imbalance of under 0.2 electron followed the gradient poorly.", "At La1, La2, La3, Al1 and Al2, a coarser mesh of k-points may change the gradient by up to a quarter, or by 0.04 × 10²¹ V/m² where it is small.", "Where the asymmetry is near 1, Vzz's sign and axis say little.", "The remaining notes are on the crystal's structure and ground state.", "The magnetic order is undecided, since the lowest states are too close to rank with confidence."]}, "run_times": {"this_property": ["r²SCAN+rVV10 single point with electric field gradients, 2 runs (14 atoms, spin-polarised): 2.6 min (225 k-points) and 3.6 min (400 k-points) on 16 vCPUs (AMD EPYC).", "r²SCAN+rVV10 single point (14 atoms, 288 k-points, spin-polarised): 2.7 min on 16 vCPUs (AMD EPYC).", "Together these used 2.4 vCPU-hours."]}}